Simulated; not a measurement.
{"formula": "Y2Mg3Pd4", "space_group": "P-3m1", "property": "optical response and colour of a metal", "method": {"name": "r²SCAN", "program": "dft", "known_error": "In our tests on 21 metals, its reflectance near 633 nm missed the measured one by 4 percentage points in the median, but by 19 to 28 in copper, TiN and AuAl₂, and in an earlier test by 38 in VN."}, "notes": ["The spectrum is that of independent particles, without local fields or spin–orbit coupling. The free electrons' damping isn't calculated, but taken as 0.1 eV. The transitions between bands are smeared by 0.1 eV, and their lifetimes, which would smooth peaks and dips, are left out.", "A reflectance is a flat surface's at normal incidence, and the colour is that of its mirror reflection in daylight. They and ε are means over polarisations. The film is free-standing and has that mean ε, and the sunlight is AM1.5G. The sphere is far smaller than the wavelength, and a value for a range is a mean over photon energy.", "The lowest plasmon is taken as the first energy at which ε₁ rises through zero with an ε₂ under 2, or under 5 if that zero is sharp. The strongest peak of energy loss can lie far higher. Over 8 eV ε₁ often grazes zero, so the plasmon can be many eV wide, and another zero could have counted. Its energy hasn't been tested against measurement."], "values": {"unscreened_plasma_energy_of_free_electrons_eV": 5.22, "least_unscreened_plasma_energy_over_polarisations_eV": 4.98, "polarisation_of_plasmon_and_onset": "none, as they are those of the mean ε", "lowest_plasmon_eV": 11.58, "interband_onset_eV": null, "reflectance_percent": {"450 nm": 37, "550 nm": 52, "633 nm": 58, "650 nm": 61}, "permittivity_at_633_nm": {"ε1": -5.5, "ε2": 7.3}, "interband_ε2": {"0.5 eV": 83, "0.75 eV": 44, "1 eV": 19, "1.25 eV": 12, "1.5 eV": 7.0, "2 eV": 7.1, "3 eV": 7.0, "5 eV": 5.7}, "plasmonic_quality_−ε1/ε2_at_633_nm": 0.75, "colour_CIELAB": {"L*": 77, "a*": -1, "b*": 14, "C*": 14}, "sunlight_absorbed_by_an_opaque_piece_percent": 33, "daylight_through_a_10_nm_film_percent": 45, "width_of_hyperbolic_range_eV": 0.0, "absorption_of_a_small_sphere_in_water_um2_per_um3": {"400 to 700 nm": 32, "700 to 1350 nm": 5.0}, "mean_interband_ε2_from_800_to_2500_nm": 28}, "structure": {"cell": {"a": 4.693, "c": 9.091}, "sites": [["Y", "2d", "1/3", "2/3", 0.2137], ["Mg", "1a", 0, 0, 0], ["Mg", "2d", "1/3", "2/3", 0.58], ["Pd", "2c", 0, 0, 0.3503], ["Pd", "2d", "1/3", "2/3", 0.8962]], "relaxed_in": "r²SCAN", "starting_structure": "a calculated one from the Alexandria database"}, "ground_state": {"method": "r²SCAN", "program": "dft", "energy_above_hull_meV_per_atom": 78, "magnetic_order": "none"}, "notes_on_the_results": {"notes": ["The free electrons' plasma energy is 5.22 eV (5.3 across c and 5.0 along c). The mean ε₁ first rises through zero at 2.87 eV, but with an ε₂ of 7.0 that is too damped to count as a plasmon. The lowest zero that is sharp, or has little loss, is the plasmon at 11.58 eV.", "Up to 8 eV, the mean ε₂ of the transitions between bands has local peaks of 8.8 at 2.2 eV and 8.3 at 3.6 eV. It is already over 1 at 0.3 eV, the lowest energy that is looked at, so no onset is given. A clear window, in which it stays under 1 just above the plasmon, is looked for only where the plasmon lies under 5 eV.", "At 633 nm, depending on the polarisation, it reflects 61% across c and 54% along c, a contrast of 7 points.", "The absorption of a small sphere of it in water has no strong, clear peak between 0.5 and 5 eV, but rises to 85 μm² per μm³ by 5 eV. The sphere's plasmon needs ε₁ near −3.5 and a small ε₂.", "From 2.65 eV to 3.31 eV, ε₁ is negative for one polarisation and positive for another, and that is the widest of several such stretches. But to count as hyperbolic it has to be larger in size than ε₂ in both, and no such range is 0.05 eV wide. Within that stretch it comes nearest at 3.15 eV, where ε is 1.7 + 7.8i across c and −1.3 + 5.5i along c."]}, "run_times": {"this_property": ["r²SCAN single point with independent-particle optics (9 atoms, 405 k-points, 146 bands, k·p interpolation between the k-points): 1.8 min on 4 vCPUs (Intel Xeon)."]}}